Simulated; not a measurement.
{"material": "VSn₂ on GaAs(110)", "family": "metallic compounds on III–V and II–VI semiconductors", "design": {"semiconductor": "GaAs", "face": "(110)", "contact": "VSn2"}, "name": "VSn₂ on GaAs(110)", "semiconductor": "GaAs", "semiconductor_face": "(110)", "contact": "VSn2", "contact_structure": "relaxed from COD 1528218", "contact_space_group": "Fddd", "spin": "none, so any magnetic order is left out", "terminating_element": null, "segregated_element": null, "method": "Periodic cells of alternating semiconductor and contact, each with two interfaces and its own orientation of the contact, which takes the strain. The learned potential PET-MAD chose each cell's endings and arrangement. Our DFT code then relaxed all but the semiconductor's middle in r²SCAN (PAW, 480 eV). A barrier joins r²SCAN's Fermi level to the bulk's HSE06 band edges through the electrostatic potential in that middle, with spin–orbit coupling in the valence edge. It and the interface energy are means of the cell's two interfaces. The interface energy is against the bulk semiconductor and the strained contact, whose strain energy is the learned potential's, at the chemical potentials given, which are in the middle of any range that is left free, and against the pure element for any added atoms. That with no reservoir has each cell at the potentials that favour it least, of those that the two crystals allow. A relaxation has settled once its forces are under 0.12 eV/Å and the next step promises under 0.03 eV, or once they are under 0.35 eV/Å and two steps have gained under 0.03 eV.", "check_against_measurements": {"summary": "This method failed its comparison with measurements on such contacts. Against 47 published barriers of cleanly laid contacts on III–V crystals, nearly all pure metals and two on an antimony-covered face, it was 0.30 eV off (root mean square), and 0.19 eV too low on average. The difference between two contacts on one crystal was 0.22 eV off, which is worse than the 0.17 eV of predicting none, though the difference between two semiconductors under one metal did beat that. These compounds, the ordered alloys and interface energies are unchecked. So these values are this method's, and aren't known to be a real contact's.", "properties": {}}, "notes": ["arsenic's chemical potential is against its layers as r²SCAN relaxed them, which lie much further apart than in grey arsenic", "every interface is clean and at 0 K; the search lets the outer 3 to 4 Å of each crystal mix, which for a reactive metal can take up most or all of the contact, as that may be only 11 Å thick", "the search is short and can miss the lowest arrangement, and the barriers have no image lowering or band bending", "the k-mesh is shifted to leave out the zone's centre, so states at a band's very edge aren't sampled; a negative barrier means that the Fermi level lies in the band, and its size is rough", "VASP supplied the band edges' small steps from the k-mesh to the true extrema, and the spin–orbit shift"], "electron_barrier_eV": 0.89, "hole_barrier_eV": 0.34, "hse06_band_gap_eV": 1.23, "interface_energy_J_per_m2": 0.86, "interface_energy_with_no_reservoir_J_per_m2": 0.92, "values_are": "means over the cells", "cells_without_a_result": 0, "barrier_standard_error_eV": 0.1, "barrier_standard_error_is": "from these cells' scatter", "chemical_potentials_against_the_elements_eV": {"Ga": -0.45, "As": -0.45, "V": -0.15, "Sn": -0.08}, "cells": [{"contact_face": "(001)", "contact_strains_percent": [5.7, 3.8], "area_angstrom2": 113.7, "formula": "As71Ga70Sn55V24", "electron_barrier_eV": 1.0, "hole_barrier_eV": 0.22, "interface_energy_J_per_m2": 0.79, "k_mesh": [6, 2, 1], "largest_force_eV_per_angstrom": 0.083, "relaxation_settled": true, "thickest_mixed_layer_angstrom": 1.2, "contact_atoms": 79, "contact_atoms_over_3.6_angstrom_from_the_semiconductors": 57, "structure_from_the_learned_potential": {"lattice_angstrom": [[0.0, 5.671, 0.0], [-20.049, 0.0, 0.0], [7.91, -0.009, 44.297]], "species": ["Sn", "Sn", "Sn", "Sn", "V", "V", "V", "V", "V", "V", "V", "V", "Sn", "Sn", "Sn", "Sn", "As", "Sn", "Sn", "Sn", "Sn", "Sn", "Sn", "Sn", "Ga", "As", "As", "As", "As", "Ga", "As", "Ga", "Ga", "Ga", "As", "As", "As", "Ga", "As", "As", "Ga", "Ga", "Ga", "Ga", "Ga", "Ga", "Ga", "Ga", "Ga", "As", "As", "As", "As", "As", "Ga", "As", "Ga", "As", "Ga", "As", "Ga", "As", "Ga", "As", "Ga", "As", "Ga", "As", "Ga", "As", "Ga", "As", "Ga", "As", "Ga", "As", "Ga", "As", "Ga", "As", "Ga", "As", "Ga", "As", "Ga", "As", "Ga", "As", "Ga", "As", "Ga", "As", "Ga", "As", "Ga", "As", "Ga", "As", "Ga", "As", "Ga", "As", "Ga", "As", "Ga", "As", "Ga", "As", "Ga", "As", "Ga", "As", "Ga", "As", "Ga", "As", "Ga", "As", "Ga", "As", "Ga", "As", "Ga", "As", "As", "As", "As", "As", "As", "Ga", "Ga", "Ga", "Ga", "Ga", "Ga", "Ga", "Ga", "Ga", "Ga", "As", "As", "As", "As", "As", "As", "As", "As", "As", "As", "Ga", "Ga", "Ga", "Ga", "Ga", "Ga", "Ga", "Ga", "Ga", "As", "Ga", "As", "As", "As", "As", "Sn", "Sn", "Sn", "Sn", "Sn", "Sn", "Sn", "Sn", "Sn", "Sn", "Sn", "Sn", "V", "V", "V", "V", "V", "V", "V", "V", "Sn", "Sn", "Sn", "Sn", "Sn", "Sn", "Sn", "Sn", "Sn", "Sn", "Sn", "Sn", "Sn", "Sn", "Sn", "Sn", "V", "V", "V", "V", "V", "V", "V", "V", "Sn", "Sn", "Sn", "Sn", "Sn", "Sn", "Sn", "Sn", "Sn", "Sn", "Sn", "Sn"], "cartesian_positions_angstrom": [[-9.431, 3.617, -17.637], [-4.55, 0.859, -17.375], [-14.44, 0.743, -17.431], [-19.467, 3.714, -17.002], [-9.568, 0.776, -16.861], [-11.817, 5.075, -16.806], [-14.366, 3.588, -16.609], [-4.7, 3.65, -16.564], [-19.636, 0.835, -16.397], [-7.08, 2.29, -16.604], [-16.694, 2.248, -16.407], [-1.946, 5.253, -16.331], [-2.109, 2.447, -15.995], [-11.935, 2.206, -16.25], [-7.072, 5.145, -16.076], [-16.828, 5.016, -15.827], [-10.198, 4.952, -15.022], [-9.064, 2.232, -14.558], [-3.974, 5.212, -14.344], [-13.223, 5.152, -14.457], [-14.791, 2.077, -14.329], [-5.629, 2.008, -14.334], [-18.151, 1.748, -14.216], [-0.916, 0.46, -13.873], [-1.81, 2.55, -12.092], [-16.119, 4.52, -12.164], [-7.891, 4.523, -12.186], [-12.107, 4.2, -12.146], [-0.062, 4.278, -12.042], [-9.829, 3.004, -12.052], [-3.84, 4.063, -11.964], [-17.996, 3.01, -11.884], [-6.046, 2.955, -11.878], [-14.234, 2.973, -11.845], [-10.006, 1.448, -10.118], [-18.083, 1.444, -9.999], [-5.975, 1.385, -10.018], [-12.04, 5.712, -10.149], [-14.083, 1.412, -10.004], [-1.971, 1.382, -9.963], [-3.945, 5.637, -10.036], [-7.996, 5.66, -10.055], [-16.093, 5.677, -10.03], [-0.009, 5.631, -9.986], [-10.034, 2.831, -8.059], [-6.013, 2.824, -8.027], [-14.019, 2.856, -8.017], [-2.007, 2.846, -8.001], [-18.036, 2.836, -7.997], [-12.02, 4.295, -8.082], [-4.012, 4.247, -8.012], [-8.022, 4.254, -8.03], [-16.042, 4.259, -8.017], [-20.037, 4.237, -7.988], [-12.029, 0.0, -6.015], [-14.034, 1.418, -6.015], [-8.019, 0.0, -6.015], [-10.024, 1.418, -6.015], [-4.01, 0.0, -6.015], [-6.015, 1.418, -6.015], [0.0, 0.0, -6.015], [-2.005, 1.418, -6.015], [-16.039, 0.0, -6.015], [-18.044, 1.418, -6.015], [-10.024, 2.835, -4.01], [-12.029, 4.253, -4.01], [-6.015, 2.835, -4.01], [-8.019, 4.253, -4.01], [-2.005, 2.835, -4.01], [-4.01, 4.253, -4.01], [-18.044, 2.835, -4.01], [0.0, 4.253, -4.01], [-14.034, 2.835, -4.01], [-16.039, 4.253, -4.01], [-8.019, 0.0, -2.005], [-10.024, 1.418, -2.005], [-4.01, 0.0, -2.005], [-6.015, 1.418, -2.005], [0.0, 0.0, -2.005], [-2.005, 1.418, -2.005], [-16.039, 0.0, -2.005], [-18.044, 1.418, -2.005], [-12.029, 0.0, -2.005], [-14.034, 1.418, -2.005], [-6.015, 2.835, 0.0], [-8.019, 4.253, 0.0], [-2.005, 2.835, 0.0], [-4.01, 4.253, 0.0], [-18.044, 2.835, 0.0], [0.0, 4.253, 0.0], [-14.034, 2.835, 0.0], [-16.039, 4.253, 0.0], [-10.024, 2.835, 0.0], [-12.029, 4.253, 0.0], [-4.01, 0.0, 2.005], [-6.015, 1.418, 2.005], [0.0, 0.0, 2.005], [-2.005, 1.418, 2.005], [-16.039, 0.0, 2.005], [-18.044, 1.418, 2.005], [-12.029, 0.0, 2.005], [-14.034, 1.418, 2.005], [-8.019, 0.0, 2.005], [-10.024, 1.418, 2.005], [-2.005, 2.835, 4.01], [-4.01, 4.253, 4.01], [-18.044, 2.835, 4.01], [0.0, 4.253, 4.01], [-14.034, 2.835, 4.01], [-16.039, 4.253, 4.01], [-10.024, 2.835, 4.01], [-12.029, 4.253, 4.01], [-6.015, 2.835, 4.01], [-8.019, 4.253, 4.01], [0.0, 0.0, 6.015], [-2.005, 1.418, 6.015], [-16.039, 0.0, 6.015], [-18.044, 1.418, 6.015], [-12.029, 0.0, 6.015], [-14.034, 1.418, 6.015], [-8.019, 0.0, 6.015], [-10.024, 1.418, 6.015], [-4.01, 0.0, 6.015], [-6.015, 1.418, 6.015], [-8.03, 4.243, 8.008], [-4.014, 4.246, 8.003], [-20.041, 4.244, 8.001], [-12.036, 4.259, 8.042], [-16.033, 4.262, 8.031], [-2.005, 2.842, 8.006], [-6.024, 2.835, 8.017], [-10.038, 2.823, 8.033], [-18.032, 2.833, 8.025], [-14.033, 2.829, 8.051], [-4.012, 5.678, 9.989], [0.002, 5.668, 9.988], [-8.017, 5.645, 10.02], [-12.049, 5.664, 10.075], [-16.036, 5.684, 10.046], [-1.997, 1.405, 9.984], [-6.022, 1.406, 10.014], [-10.031, 1.396, 10.033], [-18.05, 1.428, 10.036], [-14.038, 1.449, 10.112], [-3.988, 4.221, 11.958], [-7.989, 4.213, 12.016], [-0.055, 4.283, 11.999], [-12.017, 4.25, 12.104], [-16.088, 4.261, 12.054], [-2.028, 2.793, 11.99], [-10.002, 2.815, 12.04], [-5.957, 2.796, 12.038], [-18.11, 2.853, 12.051], [-14.055, 2.866, 12.173], [-8.049, 5.777, 13.879], [-11.813, 5.789, 14.028], [0.015, 5.843, 13.892], [-16.261, 5.829, 13.908], [-5.866, 1.234, 13.975], [-3.842, 5.39, 14.086], [-2.095, 1.447, 14.051], [-14.081, 1.389, 14.202], [-9.909, 1.662, 14.156], [-18.162, 1.694, 14.181], [-3.002, 3.307, 15.875], [-0.184, 4.572, 16.228], [-7.714, 4.833, 16.337], [-16.897, 4.913, 16.358], [-11.014, 4.867, 16.507], [-6.069, 2.365, 16.366], [-12.282, 2.003, 16.67], [-15.449, 2.31, 16.571], [-18.946, 2.183, 17.878], [-9.165, 2.3, 18.16], [-14.026, 5.063, 18.26], [-4.2, 5.279, 18.008], [-4.026, 2.416, 18.334], [-18.798, 5.085, 18.44], [-9.117, 5.126, 18.635], [-1.683, 3.662, 18.413], [-6.816, 0.788, 18.583], [-16.531, 0.725, 18.66], [-11.702, 3.58, 18.886], [-13.906, 2.27, 18.838], [-1.521, 0.868, 19.028], [-6.627, 3.68, 19.405], [-16.53, 3.574, 19.471], [-11.551, 0.772, 19.614], [-13.235, 3.669, 21.174], [-8.283, 0.809, 20.96], [-3.25, 3.683, 20.697], [-18.254, 0.813, 20.855], [-14.944, 0.836, 21.017], [-9.946, 3.69, 21.071], [-4.969, 0.918, 20.77], [0.124, 3.704, 20.659], [-16.554, 3.671, 22.471], [-11.6, 0.81, 22.639], [-6.647, 3.652, 22.402], [-1.558, 0.822, 22.177], [-14.118, 5.197, 23.284], [-9.088, 2.127, 23.241], [-4.086, 4.983, 22.951], [-19.122, 2.38, 22.99], [-14.112, 2.164, 23.366], [-9.093, 5.2, 23.338], [-4.091, 2.362, 23.03], [-19.121, 4.963, 23.086], [-16.673, 0.836, 23.921], [-11.583, 3.653, 24.134], [-6.523, 0.826, 23.863], [-1.584, 3.656, 23.65], [-15.002, 3.754, 25.541], [-9.902, 0.859, 25.663], [-4.921, 3.651, 25.294], [0.087, 0.848, 25.242], [-13.28, 0.846, 25.61], [-8.221, 3.639, 25.485], [-3.207, 0.819, 25.142], [-18.322, 3.646, 25.376]]}, "structure_relaxed_in_r2scan": {"lattice_angstrom": [[0.0, 5.671, 0.0], [-20.049, 0.0, 0.0], [7.98, -0.036, 44.221]], "species": ["Sn", "Sn", "Sn", "Sn", "V", "V", "V", "V", "V", "V", "V", "V", "Sn", "Sn", "Sn", "Sn", "As", "Sn", "Sn", "Sn", "Sn", "Sn", "Sn", "Sn", "Ga", "As", "As", "As", "As", "Ga", "As", "Ga", "Ga", "Ga", "As", "As", "As", "Ga", "As", "As", "Ga", "Ga", "Ga", "Ga", "Ga", "Ga", "Ga", "Ga", "Ga", "As", "As", "As", "As", "As", "Ga", "As", "Ga", "As", "Ga", "As", "Ga", "As", "Ga", "As", "Ga", "As", "Ga", "As", "Ga", "As", "Ga", "As", "Ga", "As", "Ga", "As", "Ga", "As", "Ga", "As", "Ga", "As", "Ga", "As", "Ga", "As", "Ga", "As", "Ga", "As", "Ga", "As", "Ga", "As", "Ga", "As", "Ga", "As", "Ga", "As", "Ga", "As", "Ga", "As", "Ga", "As", "Ga", "As", "Ga", "As", "Ga", "As", "Ga", "As", "Ga", "As", "Ga", "As", "Ga", "As", "Ga", "As", "Ga", "As", "As", "As", "As", "As", "As", "Ga", "Ga", "Ga", "Ga", "Ga", "Ga", "Ga", "Ga", "Ga", "Ga", "As", "As", "As", "As", "As", "As", "As", "As", "As", "As", "Ga", "Ga", "Ga", "Ga", "Ga", "Ga", "Ga", "Ga", "Ga", "As", "Ga", "As", "As", "As", "As", "Sn", "Sn", "Sn", "Sn", "Sn", "Sn", "Sn", "Sn", "Sn", "Sn", "Sn", "Sn", "V", "V", "V", "V", "V", "V", "V", "V", "Sn", "Sn", "Sn", "Sn", "Sn", "Sn", "Sn", "Sn", "Sn", "Sn", "Sn", "Sn", "Sn", "Sn", "Sn", "Sn", "V", "V", "V", "V", "V", "V", "V", "V", "Sn", "Sn", "Sn", "Sn", "Sn", "Sn", "Sn", "Sn", "Sn", "Sn", "Sn", "Sn"], "cartesian_positions_angstrom": [[-9.406, 3.376, -17.582], [-4.571, 0.666, -17.382], [-14.35, 0.513, -17.438], [-19.419, 3.531, -16.554], [-9.455, 0.584, -16.805], [-11.81, 4.807, -16.775], [-14.219, 3.367, -16.587], [-4.653, 3.458, -16.525], [-19.542, 0.655, -16.375], [-7.067, 2.029, -16.587], [-16.564, 1.996, -16.311], [-1.886, 5.094, -16.29], [-2.184, 2.227, -15.943], [-11.892, 1.897, -16.121], [-6.993, 4.905, -15.963], [-16.543, 4.809, -15.569], [-10.12, 4.664, -15.049], [-8.984, 1.954, -14.481], [-3.982, 5.132, -14.327], [-13.179, 5.028, -14.434], [-14.732, 1.815, -14.252], [-5.587, 1.863, -14.289], [-18.152, 1.699, -14.154], [-0.895, 0.391, -13.804], [-1.821, 2.52, -12.079], [-16.121, 4.526, -12.177], [-7.904, 4.532, -12.209], [-12.081, 4.147, -12.113], [-0.074, 4.27, -11.97], [-9.802, 2.958, -12.055], [-3.846, 4.028, -11.933], [-17.994, 3.014, -11.865], [-6.065, 2.932, -11.913], [-14.242, 2.948, -11.875], [-9.999, 1.437, -10.097], [-18.089, 1.456, -9.975], [-5.99, 1.385, -10.018], [-12.037, 5.701, -10.148], [-14.081, 1.411, -10.0], [-1.986, 1.384, -9.928], [-3.958, 5.635, -10.036], [-7.998, 5.647, -10.057], [-16.094, 5.697, -10.033], [-0.02, 5.647, -9.94], [-10.038, 2.831, -8.05], [-6.013, 2.818, -8.025], [-14.014, 2.856, -8.014], [-2.014, 2.861, -7.985], [-18.029, 2.846, -7.98], [-12.022, 4.297, -8.078], [-4.02, 4.25, -8.01], [-8.024, 4.242, -8.032], [-16.036, 4.261, -8.03], [-20.035, 4.231, -7.971], [-12.029, 0.0, -6.015], [-14.034, 1.418, -6.015], [-8.019, 0.0, -6.015], [-10.024, 1.418, -6.015], [-4.01, 0.0, -6.015], [-6.015, 1.418, -6.015], [0.0, 0.0, -6.015], [-2.005, 1.418, -6.015], [-16.039, 0.0, -6.015], [-18.044, 1.418, -6.015], [-10.024, 2.835, -4.01], [-12.029, 4.253, -4.01], [-6.015, 2.835, -4.01], [-8.019, 4.253, -4.01], [-2.005, 2.835, -4.01], [-4.01, 4.253, -4.01], [-18.044, 2.835, -4.01], [0.0, 4.253, -4.01], [-14.034, 2.835, -4.01], [-16.039, 4.253, -4.01], [-8.019, 0.0, -2.005], [-10.024, 1.418, -2.005], [-4.01, 0.0, -2.005], [-6.015, 1.418, -2.005], [0.0, 0.0, -2.005], [-2.005, 1.418, -2.005], [-16.039, 0.0, -2.005], [-18.044, 1.418, -2.005], [-12.029, 0.0, -2.005], [-14.034, 1.418, -2.005], [-6.015, 2.835, 0.0], [-8.019, 4.253, 0.0], [-2.005, 2.835, 0.0], [-4.01, 4.253, 0.0], [-18.044, 2.835, 0.0], [0.0, 4.253, 0.0], [-14.034, 2.835, 0.0], [-16.039, 4.253, 0.0], [-10.024, 2.835, 0.0], [-12.029, 4.253, 0.0], [-4.01, 0.0, 2.005], [-6.015, 1.418, 2.005], [0.0, 0.0, 2.005], [-2.005, 1.418, 2.005], [-16.039, 0.0, 2.005], [-18.044, 1.418, 2.005], [-12.029, 0.0, 2.005], [-14.034, 1.418, 2.005], [-8.019, 0.0, 2.005], [-10.024, 1.418, 2.005], [-2.005, 2.835, 4.01], [-4.01, 4.253, 4.01], [-18.044, 2.835, 4.01], [0.0, 4.253, 4.01], [-14.034, 2.835, 4.01], [-16.039, 4.253, 4.01], [-10.024, 2.835, 4.01], [-12.029, 4.253, 4.01], [-6.015, 2.835, 4.01], [-8.019, 4.253, 4.01], [0.0, 0.0, 6.015], [-2.005, 1.418, 6.015], [-16.039, 0.0, 6.015], [-18.044, 1.418, 6.015], [-12.029, 0.0, 6.015], [-14.034, 1.418, 6.015], [-8.019, 0.0, 6.015], [-10.024, 1.418, 6.015], [-4.01, 0.0, 6.015], [-6.015, 1.418, 6.015], [-8.029, 4.245, 8.012], [-4.015, 4.248, 8.001], [-20.034, 4.241, 7.995], [-12.03, 4.257, 8.036], [-16.032, 4.258, 8.024], [-2.002, 2.852, 7.991], [-6.024, 2.838, 8.012], [-10.032, 2.818, 8.034], [-18.028, 2.828, 8.025], [-14.029, 2.832, 8.043], [-4.009, 5.692, 9.976], [0.009, 5.67, 9.972], [-8.002, 5.64, 10.025], [-12.048, 5.665, 10.057], [-16.026, 5.677, 10.031], [-1.989, 1.403, 9.954], [-6.017, 1.411, 10.006], [-10.018, 1.384, 10.034], [-18.044, 1.418, 10.039], [-14.036, 1.444, 10.091], [-3.986, 4.22, 11.928], [-7.986, 4.214, 12.027], [-0.045, 4.292, 11.984], [-12.009, 4.229, 12.062], [-16.085, 4.238, 12.023], [-2.02, 2.808, 11.936], [-9.992, 2.806, 12.036], [-5.954, 2.793, 12.038], [-18.104, 2.853, 12.047], [-14.051, 2.84, 12.162], [-8.05, 5.765, 13.923], [-11.766, 5.722, 14.007], [0.051, 5.846, 13.886], [-16.256, 5.778, 13.907], [-5.845, 1.202, 13.952], [-3.822, 5.357, 14.084], [-2.077, 1.441, 13.976], [-14.057, 1.293, 14.142], [-9.912, 1.678, 14.172], [-18.129, 1.697, 14.194], [-2.911, 3.226, 15.82], [-0.124, 4.542, 16.192], [-7.64, 4.682, 16.307], [-16.746, 4.647, 16.281], [-10.898, 4.651, 16.41], [-6.02, 2.285, 16.362], [-12.08, 1.738, 16.763], [-15.264, 2.155, 16.514], [-18.613, 1.961, 17.653], [-9.051, 2.05, 18.047], [-13.884, 4.774, 18.15], [-4.223, 5.068, 17.96], [-3.901, 2.269, 18.307], [-18.579, 4.818, 18.347], [-9.09, 4.864, 18.636], [-1.541, 3.474, 18.413], [-6.725, 0.6, 18.559], [-16.281, 0.496, 18.634], [-11.507, 3.409, 18.831], [-13.824, 2.005, 18.837], [-1.419, 0.683, 18.63], [-6.603, 3.5, 19.418], [-16.362, 3.342, 19.467], [-11.456, 0.553, 19.637], [-13.105, 3.415, 21.098], [-8.217, 0.586, 20.961], [-3.152, 3.532, 20.662], [-18.105, 0.558, 20.764], [-14.733, 0.552, 21.052], [-9.792, 3.446, 21.027], [-4.894, 0.723, 20.731], [0.318, 3.431, 20.591], [-16.442, 3.445, 22.407], [-11.462, 0.596, 22.58], [-6.493, 3.453, 22.355], [-1.431, 0.592, 22.271], [-13.957, 4.858, 23.317], [-8.964, 1.982, 23.268], [-3.929, 4.856, 22.92], [-18.997, 2.052, 22.934], [-13.954, 2.003, 23.348], [-8.968, 4.886, 23.333], [-3.932, 2.029, 22.947], [-18.993, 4.81, 22.994], [-16.521, 0.607, 23.91], [-11.456, 3.424, 23.932], [-6.408, 0.616, 23.86], [-1.443, 3.431, 23.633], [-14.925, 3.522, 25.514], [-9.717, 0.575, 25.667], [-4.717, 3.374, 25.206], [0.229, 0.598, 25.219], [-13.162, 0.665, 25.593], [-8.086, 3.383, 25.507], [-3.052, 0.563, 25.155], [-18.244, 3.411, 25.306]]}}, {"contact_face": "(001)", "contact_strains_percent": [6.5, 3.0], "area_angstrom2": 113.7, "formula": "As75Ga75Sn72V32", "electron_barrier_eV": 0.98, "hole_barrier_eV": 0.24, "interface_energy_J_per_m2": 0.83, "k_mesh": [6, 2, 1], "largest_force_eV_per_angstrom": 0.08, "relaxation_settled": true, "thickest_mixed_layer_angstrom": 0.0, "contact_atoms": 104, "contact_atoms_over_3.6_angstrom_from_the_semiconductors": 88, "structure_from_the_learned_potential": {"lattice_angstrom": [[0.0, 5.671, 0.0], [-20.049, 0.0, 0.0], [-4.87, -2.829, 50.812]], "species": ["Sn", "Sn", "Sn", "Sn", "V", "V", "V", "V", "V", "V", "V", "V", "Sn", "Sn", "Sn", "Sn", "Sn", "Sn", "Sn", "Sn", "Sn", "Sn", "Sn", "Sn", "As", "As", "As", "As", "Ga", "As", "Ga", "Ga", "Ga", "Ga", "Ga", "Ga", "Ga", "Ga", "Ga", "As", "As", "As", "As", "As", "As", "As", "As", "As", "As", "Ga", "Ga", "Ga", "Ga", "Ga", "Ga", "Ga", "Ga", "Ga", "Ga", "As", "As", "As", "As", "As", "Ga", "As", "Ga", "As", "Ga", "As", "Ga", "As", "Ga", "As", "Ga", "As", "Ga", "As", "Ga", "As", "Ga", "As", "Ga", "As", "Ga", "As", "Ga", "As", "Ga", "As", "Ga", "As", "Ga", "As", "Ga", "As", "Ga", "As", "Ga", "As", "Ga", "As", "Ga", "As", "Ga", "As", "Ga", "As", "Ga", "As", "Ga", "As", "Ga", "As", "Ga", "As", "Ga", "As", "Ga", "As", "Ga", "As", "Ga", "As", "Ga", "As", "Ga", "As", "Ga", "As", "Ga", "As", "Ga", "As", "As", "As", "As", "As", "As", "Ga", "Ga", "Ga", "Ga", "Ga", "Ga", "Ga", "Ga", "Ga", "Ga", "As", "As", "As", "As", "As", "As", "As", "As", "As", "As", "Ga", "Ga", "Ga", "Ga", "Ga", "Ga", "Ga", "Ga", "Ga", "As", "Ga", "As", "As", "As", "As", "Sn", "Sn", "Sn", "Sn", "Sn", "Sn", "Sn", "Sn", "Sn", "Sn", "Sn", "Sn", "V", "V", "V", "V", "V", "V", "V", "V", "Sn", "Sn", "Sn", "Sn", "Sn", "Sn", "Sn", "Sn", "Sn", "Sn", "Sn", "Sn", "Sn", "Sn", "Sn", "Sn", "V", "V", "V", "V", "V", "V", "V", "V", "Sn", "Sn", "Sn", "Sn", "Sn", "Sn", "Sn", "Sn", "Sn", "Sn", "Sn", "Sn", "Sn", "Sn", "Sn", "Sn", "V", "V", "V", "V", "V", "V", "V", "V", "Sn", "Sn", "Sn", "Sn", "Sn", "Sn", "Sn", "Sn", "Sn", "Sn", "Sn", "Sn"], "cartesian_positions_angstrom": [[-15.612, 0.72, -19.507], [-0.599, 3.553, -19.485], [-10.668, 3.633, -19.389], [-5.606, 0.842, -19.135], [-18.018, 2.236, -18.827], [-15.792, 3.519, -18.71], [-13.139, 5.092, -18.623], [-0.626, 0.706, -18.639], [-2.882, 5.095, -18.562], [-10.837, 0.743, -18.512], [-8.058, 2.387, -18.451], [-5.755, 3.638, -18.411], [-8.246, 5.23, -18.056], [-18.144, 5.03, -18.204], [-13.211, 2.239, -18.057], [-3.05, 2.178, -17.947], [-19.655, 2.301, -16.612], [-16.456, 1.915, -16.582], [-10.071, 2.323, -16.362], [-15.051, 4.802, -16.423], [-0.983, 4.915, -16.375], [-11.71, 4.798, -16.317], [-4.232, 4.587, -16.274], [-7.041, 3.277, -15.915], [-2.128, 1.702, -14.18], [-13.914, 1.672, -14.157], [-18.049, 1.414, -14.2], [-6.116, 1.438, -14.075], [-7.861, 5.375, -14.101], [-9.871, 1.223, -13.962], [-0.224, 5.836, -13.949], [-3.997, 5.838, -13.918], [-15.804, 5.786, -13.965], [-12.059, 5.773, -13.873], [-18.047, 2.874, -12.163], [-2.062, 2.864, -12.054], [-9.957, 2.797, -12.038], [-6.032, 2.784, -12.005], [-13.99, 2.813, -12.031], [-0.032, 4.273, -12.078], [-16.005, 4.244, -12.063], [-4.064, 4.284, -12.017], [-11.986, 4.217, -12.005], [-7.988, 4.216, -11.966], [-18.045, 1.447, -10.108], [-2.006, 1.432, -10.043], [-14.029, 1.399, -10.026], [-10.022, 1.405, -10.014], [-5.999, 1.404, -9.992], [0.006, 5.684, -10.056], [-16.049, 5.671, -10.053], [-12.017, 5.647, -10.012], [-4.002, 5.667, -10.001], [-8.013, 5.676, -9.996], [-18.045, 2.829, -8.051], [-1.99, 2.832, -8.028], [-14.042, 2.827, -8.03], [-10.024, 2.833, -8.018], [-6.008, 2.842, -8.01], [-20.04, 4.266, -8.036], [-16.047, 4.257, -8.033], [-3.997, 4.247, -8.005], [-8.018, 4.248, -8.005], [-12.031, 4.242, -8.006], [-12.029, 0.0, -6.015], [-14.034, 1.418, -6.015], [-8.019, 0.0, -6.015], [-10.024, 1.418, -6.015], [-4.01, 0.0, -6.015], [-6.015, 1.418, -6.015], [0.0, 0.0, -6.015], [-2.005, 1.418, -6.015], [-16.039, 0.0, -6.015], [-18.044, 1.418, -6.015], [-10.024, 2.835, -4.01], [-12.029, 4.253, -4.01], [-6.015, 2.835, -4.01], [-8.019, 4.253, -4.01], [-2.005, 2.835, -4.01], [-4.01, 4.253, -4.01], [-18.044, 2.835, -4.01], [0.0, 4.253, -4.01], [-14.034, 2.835, -4.01], [-16.039, 4.253, -4.01], [-8.019, 0.0, -2.005], [-10.024, 1.418, -2.005], [-4.01, 0.0, -2.005], [-6.015, 1.418, -2.005], [0.0, 0.0, -2.005], [-2.005, 1.418, -2.005], [-16.039, 0.0, -2.005], [-18.044, 1.418, -2.005], [-12.029, 0.0, -2.005], [-14.034, 1.418, -2.005], [-6.015, 2.835, 0.0], [-8.019, 4.253, 0.0], [-2.005, 2.835, 0.0], [-4.01, 4.253, 0.0], [-18.044, 2.835, 0.0], [0.0, 4.253, 0.0], [-14.034, 2.835, 0.0], [-16.039, 4.253, 0.0], [-10.024, 2.835, 0.0], [-12.029, 4.253, 0.0], [-4.01, 0.0, 2.005], [-6.015, 1.418, 2.005], [0.0, 0.0, 2.005], [-2.005, 1.418, 2.005], [-16.039, 0.0, 2.005], [-18.044, 1.418, 2.005], [-12.029, 0.0, 2.005], [-14.034, 1.418, 2.005], [-8.019, 0.0, 2.005], [-10.024, 1.418, 2.005], [-2.005, 2.835, 4.01], [-4.01, 4.253, 4.01], [-18.044, 2.835, 4.01], [0.0, 4.253, 4.01], [-14.034, 2.835, 4.01], [-16.039, 4.253, 4.01], [-10.024, 2.835, 4.01], [-12.029, 4.253, 4.01], [-6.015, 2.835, 4.01], [-8.019, 4.253, 4.01], [0.0, 0.0, 6.015], [-2.005, 1.418, 6.015], [-16.039, 0.0, 6.015], [-18.044, 1.418, 6.015], [-12.029, 0.0, 6.015], [-14.034, 1.418, 6.015], [-8.019, 0.0, 6.015], [-10.024, 1.418, 6.015], [-4.01, 0.0, 6.015], [-6.015, 1.418, 6.015], [-4.007, 4.242, 8.007], [-12.042, 4.247, 8.005], [-8.021, 4.248, 8.006], [-20.042, 4.258, 8.036], [-16.048, 4.265, 8.035], [-10.032, 2.842, 8.01], [-6.014, 2.834, 8.018], [-14.049, 2.832, 8.028], [-1.997, 2.826, 8.031], [-18.044, 2.829, 8.051], [-8.028, 5.677, 9.995], [-12.038, 5.666, 10.0], [-4.023, 5.647, 10.014], [-20.04, 5.67, 10.056], [-16.047, 5.683, 10.052], [-10.041, 1.405, 9.992], [-6.018, 1.406, 10.014], [-2.011, 1.399, 10.03], [-14.034, 1.43, 10.042], [-18.045, 1.446, 10.109], [-8.055, 4.217, 11.965], [-4.056, 4.218, 12.008], [-11.978, 4.282, 12.015], [-0.03, 4.247, 12.07], [-16.007, 4.269, 12.07], [-10.009, 2.783, 12.005], [-2.048, 2.818, 12.034], [-6.085, 2.797, 12.038], [-13.978, 2.861, 12.053], [-18.039, 2.871, 12.163], [-3.994, 5.777, 13.872], [-0.241, 5.79, 13.976], [-12.054, 5.835, 13.915], [-15.824, 5.833, 13.932], [-6.181, 1.228, 13.966], [-8.193, 5.378, 14.096], [-9.939, 1.439, 14.073], [-18.03, 1.41, 14.203], [-2.137, 1.672, 14.157], [-13.923, 1.698, 14.179], [-9.009, 3.284, 15.91], [-11.832, 4.572, 16.266], [-4.353, 4.812, 16.316], [-15.091, 4.91, 16.364], [-1.014, 4.808, 16.426], [-5.982, 2.339, 16.364], [-19.696, 1.92, 16.596], [-16.493, 2.301, 16.59], [-13.022, 2.176, 17.932], [-2.854, 2.244, 18.062], [-17.974, 5.034, 18.201], [-7.817, 5.232, 18.059], [-10.315, 3.641, 18.404], [-8.009, 2.394, 18.446], [-5.232, 0.747, 18.512], [-13.2, 5.1, 18.552], [-15.452, 0.711, 18.625], [-2.93, 5.102, 18.629], [-0.28, 3.528, 18.724], [-18.11, 2.246, 18.827], [-10.462, 0.843, 19.125], [-5.397, 3.639, 19.396], [-15.471, 3.556, 19.48], [-0.452, 0.727, 19.518], [-7.084, 0.93, 20.777], [-2.096, 3.665, 20.894], [-17.107, 0.826, 20.965], [-12.087, 3.708, 20.75], [-3.781, 0.826, 20.926], [-18.79, 3.639, 21.072], [-13.796, 0.832, 20.912], [-8.807, 3.691, 20.829], [-10.439, 0.807, 22.3], [-5.471, 3.634, 22.397], [-0.42, 0.781, 22.518], [-15.422, 3.61, 22.497], [-7.896, 5.144, 23.037], [-2.886, 2.274, 23.117], [-17.856, 5.095, 23.192], [-12.834, 2.29, 23.068], [-5.594, 0.76, 23.152], [-0.542, 3.579, 23.232], [-15.511, 0.736, 23.241], [-10.562, 3.598, 23.134], [-8.008, 2.267, 23.838], [-2.99, 5.078, 23.852], [-17.944, 2.233, 23.929], [-12.918, 5.102, 23.863], [-9.626, 5.04, 25.351], [-4.678, 2.185, 25.319], [-19.643, 5.016, 25.375], [-14.554, 2.19, 25.394], [-6.383, 5.025, 25.412], [-1.291, 2.181, 25.438], [-16.26, 5.02, 25.49], [-11.313, 2.205, 25.45], [-8.014, 2.265, 26.941], [-2.982, 5.063, 26.884], [-17.94, 2.242, 26.961], [-12.926, 5.102, 26.969], [-5.428, 3.572, 27.567], [-0.347, 0.744, 27.582], [-15.346, 3.597, 27.658], [-10.381, 0.765, 27.668], [-8.115, 5.132, 27.736], [-3.088, 2.263, 27.618], [-18.06, 5.116, 27.698], [-13.051, 2.316, 27.771], [-10.494, 3.641, 28.504], [-5.51, 0.773, 28.308], [-0.46, 3.614, 28.302], [-15.461, 0.798, 28.416], [-7.144, 3.67, 29.887], [-2.14, 0.803, 29.741], [-17.152, 3.666, 29.886], [-12.125, 0.862, 29.974], [-3.825, 3.661, 29.841], [-18.842, 0.834, 29.922], [-13.849, 3.768, 30.03], [-8.85, 0.875, 30.049]]}, "structure_relaxed_in_r2scan": {"lattice_angstrom": [[0.0, 5.671, 0.0], [-20.049, 0.0, 0.0], [-4.942, -2.747, 50.746]], "species": ["Sn", "Sn", "Sn", "Sn", "V", "V", "V", "V", "V", "V", "V", "V", "Sn", "Sn", "Sn", "Sn", "Sn", "Sn", "Sn", "Sn", "Sn", "Sn", "Sn", "Sn", "As", "As", "As", "As", "Ga", "As", "Ga", "Ga", "Ga", "Ga", "Ga", "Ga", "Ga", "Ga", "Ga", "As", "As", "As", "As", "As", "As", "As", "As", "As", "As", "Ga", "Ga", "Ga", "Ga", "Ga", "Ga", "Ga", "Ga", "Ga", "Ga", "As", "As", "As", "As", "As", "Ga", "As", "Ga", "As", "Ga", "As", "Ga", "As", "Ga", "As", "Ga", "As", "Ga", "As", "Ga", "As", "Ga", "As", "Ga", "As", "Ga", "As", "Ga", "As", "Ga", "As", "Ga", "As", "Ga", "As", "Ga", "As", "Ga", "As", "Ga", "As", "Ga", "As", "Ga", "As", "Ga", "As", "Ga", "As", "Ga", "As", "Ga", "As", "Ga", "As", "Ga", "As", "Ga", "As", "Ga", "As", "Ga", "As", "Ga", "As", "Ga", "As", "Ga", "As", "Ga", "As", "Ga", "As", "Ga", "As", "As", "As", "As", "As", "As", "Ga", "Ga", "Ga", "Ga", "Ga", "Ga", "Ga", "Ga", "Ga", "Ga", "As", "As", "As", "As", "As", "As", "As", "As", "As", "As", "Ga", "Ga", "Ga", "Ga", "Ga", "Ga", "Ga", "Ga", "Ga", "As", "Ga", "As", "As", "As", "As", "Sn", "Sn", "Sn", "Sn", "Sn", "Sn", "Sn", "Sn", "Sn", "Sn", "Sn", "Sn", "V", "V", "V", "V", "V", "V", "V", "V", "Sn", "Sn", "Sn", "Sn", "Sn", "Sn", "Sn", "Sn", "Sn", "Sn", "Sn", "Sn", "Sn", "Sn", "Sn", "Sn", "V", "V", "V", "V", "V", "V", "V", "V", "Sn", "Sn", "Sn", "Sn", "Sn", "Sn", "Sn", "Sn", "Sn", "Sn", "Sn", "Sn", "Sn", "Sn", "Sn", "Sn", "V", "V", "V", "V", "V", "V", "V", "V", "Sn", "Sn", "Sn", "Sn", "Sn", "Sn", "Sn", "Sn", "Sn", "Sn", "Sn", "Sn"], "cartesian_positions_angstrom": [[-15.562, 0.616, -19.485], [-0.486, 3.453, -19.467], [-10.676, 3.523, -19.36], [-5.553, 0.707, -18.966], [-17.993, 2.077, -18.85], [-15.699, 3.442, -18.725], [-13.162, 4.936, -18.592], [-0.456, 0.593, -18.604], [-2.784, 4.927, -18.494], [-10.777, 0.634, -18.478], [-7.992, 2.26, -18.412], [-5.648, 3.486, -18.421], [-8.25, 5.08, -17.992], [-18.057, 4.876, -18.13], [-13.155, 2.106, -17.923], [-2.888, 2.04, -17.876], [-19.557, 2.219, -16.544], [-16.352, 1.836, -16.614], [-10.049, 2.29, -16.337], [-15.052, 4.736, -16.393], [-0.888, 4.805, -16.318], [-11.617, 4.741, -16.295], [-4.212, 4.564, -16.236], [-6.957, 3.223, -15.864], [-2.138, 1.756, -14.173], [-13.954, 1.695, -14.165], [-18.079, 1.344, -14.169], [-6.113, 1.438, -14.002], [-7.863, 5.359, -14.095], [-9.88, 1.201, -13.927], [-0.279, 5.83, -13.914], [-3.969, 5.848, -13.9], [-15.803, 5.742, -13.965], [-12.1, 5.777, -13.901], [-18.085, 2.868, -12.169], [-2.086, 2.883, -12.031], [-9.981, 2.806, -12.028], [-6.052, 2.817, -11.96], [-14.014, 2.828, -12.031], [-0.06, 4.278, -12.034], [-16.038, 4.241, -12.035], [-4.082, 4.31, -11.983], [-12.007, 4.231, -12.01], [-8.016, 4.234, -11.935], [-18.06, 1.465, -10.097], [-2.025, 1.443, -10.03], [-14.043, 1.401, -10.033], [-10.043, 1.421, -10.003], [-6.018, 1.421, -9.965], [-0.007, 5.706, -10.034], [-16.072, 5.683, -10.042], [-12.029, 5.656, -10.014], [-4.022, 5.691, -9.976], [-8.032, 5.704, -9.98], [-18.051, 2.841, -8.04], [-2.0, 2.842, -8.017], [-14.05, 2.826, -8.03], [-10.039, 2.845, -8.007], [-6.022, 2.858, -7.993], [-20.05, 4.272, -8.031], [-16.051, 4.261, -8.031], [-4.008, 4.252, -8.002], [-8.033, 4.256, -8.005], [-12.046, 4.248, -8.01], [-12.029, 0.0, -6.015], [-14.034, 1.418, -6.015], [-8.019, 0.0, -6.015], [-10.024, 1.418, -6.015], [-4.01, 0.0, -6.015], [-6.015, 1.418, -6.015], [0.0, 0.0, -6.015], [-2.005, 1.418, -6.015], [-16.039, 0.0, -6.015], [-18.044, 1.418, -6.015], [-10.024, 2.835, -4.01], [-12.029, 4.253, -4.01], [-6.015, 2.835, -4.01], [-8.019, 4.253, -4.01], [-2.005, 2.835, -4.01], [-4.01, 4.253, -4.01], [-18.044, 2.835, -4.01], [0.0, 4.253, -4.01], [-14.034, 2.835, -4.01], [-16.039, 4.253, -4.01], [-8.019, 0.0, -2.005], [-10.024, 1.418, -2.005], [-4.01, 0.0, -2.005], [-6.015, 1.418, -2.005], [0.0, 0.0, -2.005], [-2.005, 1.418, -2.005], [-16.039, 0.0, -2.005], [-18.044, 1.418, -2.005], [-12.029, 0.0, -2.005], [-14.034, 1.418, -2.005], [-6.015, 2.835, 0.0], [-8.019, 4.253, 0.0], [-2.005, 2.835, 0.0], [-4.01, 4.253, 0.0], [-18.044, 2.835, 0.0], [0.0, 4.253, 0.0], [-14.034, 2.835, 0.0], [-16.039, 4.253, 0.0], [-10.024, 2.835, 0.0], [-12.029, 4.253, 0.0], [-4.01, 0.0, 2.005], [-6.015, 1.418, 2.005], [0.0, 0.0, 2.005], [-2.005, 1.418, 2.005], [-16.039, 0.0, 2.005], [-18.044, 1.418, 2.005], [-12.029, 0.0, 2.005], [-14.034, 1.418, 2.005], [-8.019, 0.0, 2.005], [-10.024, 1.418, 2.005], [-2.005, 2.835, 4.01], [-4.01, 4.253, 4.01], [-18.044, 2.835, 4.01], [0.0, 4.253, 4.01], [-14.034, 2.835, 4.01], [-16.039, 4.253, 4.01], [-10.024, 2.835, 4.01], [-12.029, 4.253, 4.01], [-6.015, 2.835, 4.01], [-8.019, 4.253, 4.01], [0.0, 0.0, 6.015], [-2.005, 1.418, 6.015], [-16.039, 0.0, 6.015], [-18.044, 1.418, 6.015], [-12.029, 0.0, 6.015], [-14.034, 1.418, 6.015], [-8.019, 0.0, 6.015], [-10.024, 1.418, 6.015], [-4.01, 0.0, 6.015], [-6.015, 1.418, 6.015], [-3.993, 4.254, 8.013], [-12.031, 4.255, 8.003], [-8.006, 4.26, 8.007], [-20.038, 4.266, 8.034], [-16.037, 4.274, 8.032], [-10.017, 2.86, 7.994], [-5.999, 2.848, 8.007], [-14.038, 2.844, 8.018], [-1.989, 2.828, 8.031], [-18.037, 2.844, 8.041], [-8.005, 5.711, 9.982], [-12.014, 5.698, 9.977], [-4.008, 5.665, 10.018], [-20.013, 5.69, 10.048], [-16.032, 5.711, 10.035], [-10.019, 1.429, 9.971], [-5.995, 1.43, 10.006], [-1.993, 1.41, 10.038], [-14.012, 1.447, 10.033], [-18.026, 1.474, 10.101], [-8.02, 4.249, 11.943], [-4.026, 4.248, 12.021], [-11.953, 4.326, 11.99], [0.006, 4.26, 12.049], [-15.971, 4.291, 12.039], [-9.984, 2.83, 11.966], [-2.018, 2.845, 12.034], [-6.054, 2.822, 12.03], [-13.948, 2.895, 12.03], [-17.996, 2.882, 12.171], [-3.934, 5.804, 13.907], [-0.226, 5.77, 13.978], [-12.063, 5.871, 13.903], [-15.756, 5.853, 13.911], [-6.153, 1.233, 13.941], [-8.172, 5.389, 14.099], [-9.921, 1.468, 14.018], [-17.992, 1.369, 14.177], [-2.079, 1.72, 14.17], [-13.897, 1.776, 14.176], [-9.077, 3.266, 15.875], [-11.826, 4.609, 16.25], [-4.418, 4.792, 16.312], [-15.159, 4.852, 16.33], [-0.991, 4.787, 16.411], [-5.987, 2.338, 16.347], [-19.761, 1.889, 16.639], [-16.555, 2.267, 16.545], [-13.156, 2.098, 17.877], [-2.887, 2.17, 17.95], [-18.031, 4.933, 18.144], [-7.792, 5.139, 18.007], [-10.38, 3.544, 18.434], [-8.044, 2.319, 18.427], [-5.261, 0.692, 18.494], [-13.261, 4.99, 18.504], [-15.586, 0.651, 18.61], [-2.879, 4.999, 18.613], [-0.343, 3.505, 18.75], [-18.104, 2.139, 18.864], [-10.489, 0.767, 18.979], [-5.369, 3.585, 19.377], [-15.555, 3.512, 19.476], [-0.478, 0.677, 19.507], [-7.123, 0.836, 20.771], [-2.147, 3.57, 20.917], [-17.125, 0.71, 21.022], [-12.131, 3.585, 20.732], [-3.788, 0.764, 20.868], [-18.789, 3.571, 21.058], [-13.821, 0.725, 20.851], [-8.815, 3.646, 20.766], [-10.484, 0.763, 22.245], [-5.509, 3.609, 22.319], [-0.448, 0.758, 22.5], [-15.471, 3.556, 22.45], [-8.026, 5.045, 23.023], [-3.018, 2.177, 23.125], [-17.948, 4.986, 23.25], [-12.92, 2.16, 23.042], [-5.534, 0.765, 23.115], [-0.465, 3.601, 23.215], [-15.409, 0.73, 23.242], [-10.489, 3.607, 23.135], [-8.022, 2.2, 23.675], [-3.025, 5.005, 23.758], [-17.942, 2.163, 23.892], [-12.923, 5.002, 23.701], [-9.682, 5.023, 25.375], [-4.762, 2.157, 25.322], [-19.712, 5.024, 25.4], [-14.574, 2.165, 25.43], [-6.401, 5.001, 25.332], [-1.261, 2.189, 25.366], [-16.213, 4.991, 25.441], [-11.296, 2.188, 25.385], [-8.05, 2.176, 27.053], [-3.025, 5.006, 26.872], [-17.947, 2.18, 27.008], [-12.953, 5.045, 27.093], [-5.563, 3.573, 27.52], [-0.456, 0.773, 27.55], [-15.44, 3.609, 27.649], [-10.488, 0.781, 27.625], [-8.057, 5.006, 27.715], [-3.026, 2.16, 27.513], [-17.96, 5.025, 27.641], [-12.952, 2.221, 27.738], [-10.492, 3.609, 28.514], [-5.505, 0.731, 28.307], [-0.477, 3.602, 28.269], [-15.469, 0.786, 28.445], [-7.159, 3.58, 29.904], [-2.184, 0.754, 29.706], [-17.191, 3.62, 29.898], [-12.16, 0.832, 29.997], [-3.848, 3.564, 29.736], [-18.833, 0.755, 29.851], [-13.854, 3.692, 29.991], [-8.846, 0.771, 30.021]]}}, {"contact_face": "(011)", "contact_strains_percent": [3.0, -4.0], "area_angstrom2": 113.7, "formula": "As70Ga70Sn48V19", "electron_barrier_eV": 0.68, "hole_barrier_eV": 0.54, "interface_energy_J_per_m2": 0.96, "k_mesh": [6, 2, 1], "largest_force_eV_per_angstrom": 0.111, "relaxation_settled": true, "thickest_mixed_layer_angstrom": 0.0, "contact_atoms": 67, "contact_atoms_over_3.6_angstrom_from_the_semiconductors": 48, "structure_from_the_learned_potential": {"lattice_angstrom": [[0.0, 5.671, 0.0], [-20.049, 0.0, 0.0], [0.466, -0.299, 41.068]], "species": ["Sn", "Sn", "Sn", "Sn", "V", "V", "V", "V", "Sn", "Sn", "Sn", "Sn", "Sn", "Sn", "Sn", "Sn", "V", "V", "Sn", "Sn", "Sn", "Sn", "As", "As", "Ga", "As", "Ga", "Ga", "As", "Ga", "As", "Ga", "Ga", "Ga", "As", "Ga", "Ga", "Ga", "As", "As", "As", "As", "As", "As", "As", "As", "As", "Ga", "Ga", "Ga", "Ga", "Ga", "Ga", "Ga", "Ga", "Ga", "Ga", "As", "As", "As", "As", "As", "Ga", "As", "Ga", "As", "Ga", "As", "Ga", "As", "Ga", "As", "Ga", "As", "Ga", "As", "Ga", "As", "Ga", "As", "Ga", "As", "Ga", "As", "Ga", "As", "Ga", "As", "Ga", "As", "Ga", "As", "Ga", "As", "Ga", "As", "Ga", "As", "Ga", "As", "Ga", "As", "Ga", "As", "Ga", "As", "Ga", "As", "Ga", "As", "Ga", "As", "Ga", "As", "Ga", "As", "Ga", "As", "Ga", "As", "Ga", "As", "Ga", "As", "Ga", "As", "Ga", "As", "Ga", "As", "Ga", "As", "As", "As", "As", "As", "As", "Ga", "Ga", "Ga", "Ga", "Ga", "Ga", "Ga", "Ga", "As", "As", "Ga", "Ga", "As", "As", "As", "Ga", "As", "As", "Ga", "Ga", "As", "Ga", "Ga", "As", "As", "Sn", "Sn", "Sn", "Sn", "V", "Sn", "Sn", "Sn", "Sn", "Sn", "Sn", "Sn", "Sn", "V", "V", "V", "V", "Sn", "Sn", "Sn", "Sn", "Sn", "Sn", "Sn", "Sn", "V", "V", "V", "V", "Sn", "Sn", "Sn", "Sn", "Sn", "Sn", "Sn", "Sn", "V", "V", "V", "V", "Sn", "Sn", "Sn", "Sn"], "cartesian_positions_angstrom": [[-1.68, 1.22, -18.681], [-6.663, 5.541, -18.634], [-16.654, 5.503, -18.676], [-11.682, 1.129, -18.607], [-7.45, 2.743, -18.413], [-12.432, 3.896, -18.458], [-2.39, 4.0, -18.428], [-17.411, 2.688, -18.412], [-14.7, 2.56, -18.023], [-19.66, 4.145, -18.006], [-4.686, 2.475, -17.935], [-9.756, 4.094, -17.939], [-13.949, 5.44, -16.845], [-9.022, 1.15, -16.828], [-4.095, 5.311, -16.678], [-18.984, 1.287, -16.655], [-1.25, 5.546, -16.288], [-16.152, 1.16, -16.104], [-16.704, 3.927, -15.99], [-6.859, 3.741, -15.903], [-1.607, 2.9, -15.933], [-12.04, 3.319, -15.723], [-13.97, 1.624, -14.315], [-10.074, 1.334, -14.231], [-19.959, 5.389, -14.163], [-6.122, 1.655, -14.08], [-12.105, 5.546, -14.098], [-7.894, 5.616, -14.08], [-18.048, 1.437, -14.004], [-4.203, 5.805, -14.029], [-2.026, 1.249, -13.932], [-16.058, 5.668, -13.873], [-10.023, 2.815, -12.136], [-13.993, 2.792, -12.097], [-4.041, 4.248, -12.102], [-1.975, 2.858, -12.01], [-6.062, 2.83, -11.976], [-17.996, 2.853, -12.003], [-8.039, 4.265, -12.025], [-20.009, 4.233, -12.013], [-12.028, 4.248, -12.02], [-15.971, 4.24, -11.96], [-10.031, 1.428, -10.073], [-14.01, 1.41, -10.054], [-2.017, 1.41, -10.029], [-6.022, 1.396, -10.007], [-18.024, 1.41, -10.017], [-4.016, 5.65, -10.058], [0.006, 5.68, -10.023], [-8.048, 5.67, -10.014], [-12.011, 5.651, -10.01], [-16.011, 5.686, -9.97], [-10.02, 2.826, -8.033], [-14.018, 2.827, -8.03], [-6.013, 2.831, -8.015], [-2.01, 2.836, -8.015], [-18.046, 2.837, -8.012], [-4.01, 4.253, -8.035], [-0.002, 4.254, -8.027], [-8.022, 4.247, -8.018], [-12.019, 4.248, -8.011], [-16.029, 4.238, -8.007], [-12.029, 0.0, -6.015], [-14.034, 1.418, -6.015], [-8.019, 0.0, -6.015], [-10.024, 1.418, -6.015], [-4.01, 0.0, -6.015], [-6.015, 1.418, -6.015], [0.0, 0.0, -6.015], [-2.005, 1.418, -6.015], [-16.039, 0.0, -6.015], [-18.044, 1.418, -6.015], [-10.024, 2.835, -4.01], [-12.029, 4.253, -4.01], [-6.015, 2.835, -4.01], [-8.019, 4.253, -4.01], [-2.005, 2.835, -4.01], [-4.01, 4.253, -4.01], [-18.044, 2.835, -4.01], [0.0, 4.253, -4.01], [-14.034, 2.835, -4.01], [-16.039, 4.253, -4.01], [-8.019, 0.0, -2.005], [-10.024, 1.418, -2.005], [-4.01, 0.0, -2.005], [-6.015, 1.418, -2.005], [0.0, 0.0, -2.005], [-2.005, 1.418, -2.005], [-16.039, 0.0, -2.005], [-18.044, 1.418, -2.005], [-12.029, 0.0, -2.005], [-14.034, 1.418, -2.005], [-6.015, 2.835, 0.0], [-8.019, 4.253, 0.0], [-2.005, 2.835, 0.0], [-4.01, 4.253, 0.0], [-18.044, 2.835, 0.0], [0.0, 4.253, 0.0], [-14.034, 2.835, 0.0], [-16.039, 4.253, 0.0], [-10.024, 2.835, 0.0], [-12.029, 4.253, 0.0], [-4.01, 0.0, 2.005], [-6.015, 1.418, 2.005], [0.0, 0.0, 2.005], [-2.005, 1.418, 2.005], [-16.039, 0.0, 2.005], [-18.044, 1.418, 2.005], [-12.029, 0.0, 2.005], [-14.034, 1.418, 2.005], [-8.019, 0.0, 2.005], [-10.024, 1.418, 2.005], [-2.005, 2.835, 4.01], [-4.01, 4.253, 4.01], [-18.044, 2.835, 4.01], [0.0, 4.253, 4.01], [-14.034, 2.835, 4.01], [-16.039, 4.253, 4.01], [-10.024, 2.835, 4.01], [-12.029, 4.253, 4.01], [-6.015, 2.835, 4.01], [-8.019, 4.253, 4.01], [0.0, 0.0, 6.015], [-2.005, 1.418, 6.015], [-16.039, 0.0, 6.015], [-18.044, 1.418, 6.015], [-12.029, 0.0, 6.015], [-14.034, 1.418, 6.015], [-8.019, 0.0, 6.015], [-10.024, 1.418, 6.015], [-4.01, 0.0, 6.015], [-6.015, 1.418, 6.015], [-20.041, 4.258, 8.0], [-16.035, 4.269, 8.017], [-4.027, 4.252, 8.04], [-12.023, 4.255, 8.055], [-8.031, 4.229, 8.055], [-2.018, 2.861, 7.985], [-6.027, 2.832, 8.002], [-18.036, 2.846, 8.021], [-14.018, 2.844, 8.028], [-10.035, 2.808, 8.021], [-0.004, 5.73, 9.947], [-16.044, 5.737, 9.977], [-3.978, 5.648, 10.069], [-6.045, 1.321, 9.972], [-2.011, 1.435, 9.96], [-12.036, 5.616, 10.12], [-8.058, 5.568, 10.125], [-10.021, 1.366, 10.012], [-14.012, 1.433, 10.057], [-18.056, 1.514, 10.085], [-5.944, 2.691, 11.907], [-0.104, 4.442, 12.002], [-16.029, 4.448, 12.018], [-18.081, 3.101, 12.042], [-1.871, 2.705, 12.051], [-3.955, 4.191, 12.144], [-9.994, 2.625, 12.102], [-14.264, 2.732, 12.15], [-11.973, 4.168, 12.227], [-8.121, 4.364, 12.334], [-10.167, 5.951, 13.646], [-0.636, 0.837, 13.697], [-15.351, 0.715, 13.894], [-5.405, 0.865, 14.022], [-6.052, 3.767, 14.118], [-18.079, 2.169, 14.579], [-8.257, 2.364, 14.813], [-3.239, 3.686, 14.825], [-13.292, 3.627, 14.776], [-17.537, 5.026, 15.872], [-12.476, 0.936, 15.931], [-7.534, 5.146, 16.004], [-2.533, 0.88, 15.991], [-19.835, 0.803, 16.37], [-14.801, 5.273, 16.392], [-9.813, 0.786, 16.412], [-4.844, 5.238, 16.453], [-0.396, 3.688, 16.482], [-10.56, 3.695, 16.552], [-5.614, 2.387, 16.706], [-15.609, 2.415, 16.687], [-3.233, 3.724, 18.166], [-13.24, 3.691, 18.141], [-18.258, 2.365, 18.151], [-8.243, 2.368, 18.164], [-13.992, 0.827, 18.385], [-3.972, 0.849, 18.429], [-8.997, 5.227, 18.412], [-18.999, 5.242, 18.391], [-11.269, 0.916, 18.852], [-1.235, 0.924, 18.83], [-6.252, 5.14, 18.891], [-16.288, 5.145, 18.81], [-10.515, 3.755, 20.184], [-0.494, 3.78, 20.181], [-5.497, 2.314, 20.25], [-15.532, 2.308, 20.181], [-2.78, 2.389, 20.619], [-12.788, 2.373, 20.633], [-7.795, 3.675, 20.672], [-17.809, 3.702, 20.65], [-13.562, 5.178, 20.884], [-3.534, 5.196, 20.923], [-18.568, 0.9, 20.914], [-8.534, 0.869, 20.897]]}, "structure_relaxed_in_r2scan": {"lattice_angstrom": [[0.0, 5.671, 0.0], [-20.049, 0.0, 0.0], [0.454, -0.253, 40.999]], "species": ["Sn", "Sn", "Sn", "Sn", "V", "V", "V", "V", "Sn", "Sn", "Sn", "Sn", "Sn", "Sn", "Sn", "Sn", "V", "V", "Sn", "Sn", "Sn", "Sn", "As", "As", "Ga", "As", "Ga", "Ga", "As", "Ga", "As", "Ga", "Ga", "Ga", "As", "Ga", "Ga", "Ga", "As", "As", "As", "As", "As", "As", "As", "As", "As", "Ga", "Ga", "Ga", "Ga", "Ga", "Ga", "Ga", "Ga", "Ga", "Ga", "As", "As", "As", "As", "As", "Ga", "As", "Ga", "As", "Ga", "As", "Ga", "As", "Ga", "As", "Ga", "As", "Ga", "As", "Ga", "As", "Ga", "As", "Ga", "As", "Ga", "As", "Ga", "As", "Ga", "As", "Ga", "As", "Ga", "As", "Ga", "As", "Ga", "As", "Ga", "As", "Ga", "As", "Ga", "As", "Ga", "As", "Ga", "As", "Ga", "As", "Ga", "As", "Ga", "As", "Ga", "As", "Ga", "As", "Ga", "As", "Ga", "As", "Ga", "As", "Ga", "As", "Ga", "As", "Ga", "As", "Ga", "As", "Ga", "As", "As", "As", "As", "As", "As", "Ga", "Ga", "Ga", "Ga", "Ga", "Ga", "Ga", "Ga", "As", "As", "Ga", "Ga", "As", "As", "As", "Ga", "As", "As", "Ga", "Ga", "As", "Ga", "Ga", "As", "As", "Sn", "Sn", "Sn", "Sn", "V", "Sn", "Sn", "Sn", "Sn", "Sn", "Sn", "Sn", "Sn", "V", "V", "V", "V", "Sn", "Sn", "Sn", "Sn", "Sn", "Sn", "Sn", "Sn", "V", "V", "V", "V", "Sn", "Sn", "Sn", "Sn", "Sn", "Sn", "Sn", "Sn", "V", "V", "V", "V", "Sn", "Sn", "Sn", "Sn"], "cartesian_positions_angstrom": [[-1.702, 1.172, -18.664], [-6.71, 5.477, -18.625], [-16.669, 5.412, -18.634], [-11.756, 1.038, -18.608], [-7.468, 2.653, -18.37], [-12.434, 3.809, -18.431], [-2.355, 3.959, -18.317], [-17.358, 2.58, -18.31], [-14.673, 2.503, -18.016], [-19.635, 4.007, -17.996], [-4.672, 2.389, -17.85], [-9.754, 3.964, -17.919], [-14.008, 5.392, -16.87], [-9.08, 1.017, -16.901], [-4.119, 5.278, -16.669], [-19.045, 1.182, -16.704], [-1.249, 5.42, -16.37], [-16.271, 1.162, -16.155], [-16.826, 3.938, -15.94], [-6.92, 3.667, -15.883], [-1.719, 2.807, -15.892], [-12.069, 3.357, -15.7], [-13.997, 1.632, -14.298], [-10.078, 1.334, -14.244], [-19.935, 5.358, -14.188], [-6.111, 1.647, -14.058], [-12.121, 5.559, -14.086], [-7.889, 5.607, -14.061], [-18.053, 1.452, -14.023], [-4.177, 5.782, -14.036], [-1.99, 1.197, -13.862], [-16.048, 5.713, -13.86], [-10.03, 2.814, -12.15], [-14.0, 2.807, -12.09], [-4.038, 4.254, -12.072], [-1.989, 2.858, -11.992], [-6.062, 2.846, -11.964], [-18.008, 2.852, -12.01], [-8.048, 4.274, -11.993], [-20.021, 4.232, -12.005], [-12.031, 4.258, -11.993], [-15.989, 4.252, -11.958], [-10.042, 1.449, -10.07], [-14.019, 1.428, -10.043], [-2.017, 1.419, -10.009], [-6.024, 1.406, -9.998], [-18.029, 1.424, -10.014], [-4.016, 5.662, -10.046], [0.003, 5.69, -10.028], [-8.058, 5.694, -10.005], [-12.019, 5.668, -9.999], [-16.019, 5.7, -9.974], [-10.026, 2.835, -8.03], [-14.024, 2.836, -8.024], [-6.017, 2.838, -8.011], [-2.009, 2.843, -8.008], [-18.049, 2.842, -8.012], [-4.012, 4.255, -8.03], [-0.002, 4.262, -8.027], [-8.026, 4.254, -8.02], [-12.026, 4.255, -8.007], [-16.035, 4.247, -8.011], [-12.029, 0.0, -6.015], [-14.034, 1.418, -6.015], [-8.019, 0.0, -6.015], [-10.024, 1.418, -6.015], [-4.01, 0.0, -6.015], [-6.015, 1.418, -6.015], [0.0, 0.0, -6.015], [-2.005, 1.418, -6.015], [-16.039, 0.0, -6.015], [-18.044, 1.418, -6.015], [-10.024, 2.835, -4.01], [-12.029, 4.253, -4.01], [-6.015, 2.835, -4.01], [-8.019, 4.253, -4.01], [-2.005, 2.835, -4.01], [-4.01, 4.253, -4.01], [-18.044, 2.835, -4.01], [0.0, 4.253, -4.01], [-14.034, 2.835, -4.01], [-16.039, 4.253, -4.01], [-8.019, 0.0, -2.005], [-10.024, 1.418, -2.005], [-4.01, 0.0, -2.005], [-6.015, 1.418, -2.005], [0.0, 0.0, -2.005], [-2.005, 1.418, -2.005], [-16.039, 0.0, -2.005], [-18.044, 1.418, -2.005], [-12.029, 0.0, -2.005], [-14.034, 1.418, -2.005], [-6.015, 2.835, 0.0], [-8.019, 4.253, 0.0], [-2.005, 2.835, 0.0], [-4.01, 4.253, 0.0], [-18.044, 2.835, 0.0], [0.0, 4.253, 0.0], [-14.034, 2.835, 0.0], [-16.039, 4.253, 0.0], [-10.024, 2.835, 0.0], [-12.029, 4.253, 0.0], [-4.01, 0.0, 2.005], [-6.015, 1.418, 2.005], [0.0, 0.0, 2.005], [-2.005, 1.418, 2.005], [-16.039, 0.0, 2.005], [-18.044, 1.418, 2.005], [-12.029, 0.0, 2.005], [-14.034, 1.418, 2.005], [-8.019, 0.0, 2.005], [-10.024, 1.418, 2.005], [-2.005, 2.835, 4.01], [-4.01, 4.253, 4.01], [-18.044, 2.835, 4.01], [0.0, 4.253, 4.01], [-14.034, 2.835, 4.01], [-16.039, 4.253, 4.01], [-10.024, 2.835, 4.01], [-12.029, 4.253, 4.01], [-6.015, 2.835, 4.01], [-8.019, 4.253, 4.01], [0.0, 0.0, 6.015], [-2.005, 1.418, 6.015], [-16.039, 0.0, 6.015], [-18.044, 1.418, 6.015], [-12.029, 0.0, 6.015], [-14.034, 1.418, 6.015], [-8.019, 0.0, 6.015], [-10.024, 1.418, 6.015], [-4.01, 0.0, 6.015], [-6.015, 1.418, 6.015], [-20.044, 4.264, 7.994], [-16.027, 4.27, 8.012], [-4.027, 4.26, 8.029], [-12.016, 4.265, 8.055], [-8.024, 4.233, 8.042], [-2.021, 2.868, 7.988], [-6.023, 2.833, 8.005], [-18.033, 2.861, 8.013], [-14.009, 2.849, 8.026], [-10.029, 2.818, 8.012], [-0.01, 5.744, 9.934], [-16.04, 5.729, 9.983], [-3.983, 5.65, 10.062], [-6.049, 1.327, 9.972], [-2.023, 1.45, 9.961], [-12.024, 5.619, 10.132], [-8.055, 5.56, 10.119], [-10.009, 1.37, 9.983], [-14.006, 1.438, 10.046], [-18.047, 1.512, 10.052], [-5.947, 2.728, 11.896], [-0.093, 4.429, 11.97], [-16.051, 4.422, 12.024], [-18.106, 3.05, 12.044], [-1.86, 2.698, 12.089], [-3.963, 4.207, 12.121], [-9.964, 2.616, 12.099], [-14.271, 2.71, 12.161], [-11.932, 4.183, 12.247], [-8.078, 4.356, 12.332], [-10.12, 5.971, 13.629], [-0.541, 0.814, 13.665], [-15.378, 0.697, 13.881], [-5.251, 0.853, 13.976], [-5.9, 3.78, 14.181], [-18.088, 2.207, 14.595], [-8.146, 2.318, 14.85], [-3.119, 3.59, 14.819], [-13.202, 3.572, 14.835], [-17.556, 5.016, 15.861], [-12.463, 0.867, 15.896], [-7.523, 5.095, 16.0], [-2.507, 0.775, 16.013], [-19.828, 0.821, 16.371], [-14.778, 5.24, 16.336], [-9.781, 0.724, 16.366], [-4.835, 5.143, 16.341], [-0.37, 3.686, 16.503], [-10.469, 3.623, 16.528], [-5.519, 2.31, 16.66], [-15.536, 2.408, 16.658], [-3.175, 3.715, 18.126], [-13.192, 3.701, 18.075], [-18.219, 2.337, 18.12], [-8.208, 2.291, 18.117], [-13.954, 0.857, 18.384], [-3.944, 0.885, 18.504], [-8.952, 5.132, 18.449], [-18.936, 5.178, 18.458], [-11.224, 0.832, 18.814], [-1.184, 0.863, 18.82], [-6.203, 5.129, 18.852], [-16.218, 5.168, 18.786], [-10.535, 3.667, 20.131], [-0.507, 3.72, 20.164], [-5.53, 2.322, 20.239], [-15.547, 2.311, 20.137], [-2.808, 2.287, 20.503], [-12.805, 2.295, 20.507], [-7.811, 3.687, 20.578], [-17.794, 3.737, 20.543], [-13.549, 5.124, 20.824], [-3.534, 5.135, 20.903], [-18.533, 0.918, 20.888], [-8.559, 0.865, 20.862]]}}], "notes_on_the_results": {"notes": ["the search could add or remove atoms at the chemical potentials given, as if from a reservoir, and the interface energy includes what that gained; had the two crystals been their only source, with pure elements left over, the same cells would give 0.92 J/m², or less if those elements reacted in turn", "the calculated gap is 0.2 to 0.4 eV narrower than the measured one"]}, "run_times": ["structure search with the learned potential PET-MAD, 3 runs (207 to 254 atoms): 1,092 to 1,361 s each on 16 vCPUs (AMD EPYC).", "r²SCAN relaxation in our DFT code, 3 runs (207 to 254 atoms): 544 to 1,086 s each on 60 vCPUs (AMD EPYC, Intel Xeon).", "r²SCAN single point in our DFT code (220 atoms): 2,215 s on 60 vCPUs (Intel Xeon).", "r²SCAN single point in our DFT code, 2 runs (207 to 254 atoms): 367 to 408 s each on 60 vCPUs (AMD EPYC)."]}